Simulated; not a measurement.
{"molecule": "SiFClI2", "what": "The cross section and rate for the ionisation of chlorofluorodiiodosilane by electrons, with its polarisability, in the gas", "formula": "ClFI2Si", "about": "Each species is calculated as one molecule in vacuum, in its lowest form found. Molecules are chosen to fill series, and some have never been made.", "series": ["The ions of SiClI2X, in the gas", "The ions of SiFI2X, in the gas", "The ions of SiFClX2, in the gas", "The ions of SiFClIₙ, in the gas"], "method": {"structure": "The lowest form found of the neutral, a singlet, from starts that the learned potential OrbMol-v2 proposed. It was relaxed in ωB97X-D3(BJ), in PySCF.", "cross_section": "The binary-encounter-Bethe (BEB) model of Kim and Rudd (Phys. Rev. A 50, 3954), a formula with no fitted constant, on the binding and kinetic energies of Hartree–Fock orbitals from PySCF 2.15.1. Those are in def2-TZVP. The level with the largest share (92%) of the orbital that ωB97X-D3(BJ)'s ion lacks is moved to ωB97M-V's vertical ionisation energy, as is any that lies above that, and the others keep Hartree–Fock's energies, which are often too deep. The rates depend strongly on those levels, so they're rougher than the peak. It's the total over all the ions that a collision gives, but leaves out excitation followed by autoionisation. Orbitals of like energies are listed together. Atoms beyond Ne have that basis uncontracted, and SBKJC core potentials, after Huo and Kim (Chem. Phys. Lett. 319, 576). Ionisation from those cores is left out.", "on_G₀W₀'s_levels": "The same sum, on ωB97X-D3(BJ)'s orbitals in that basis, with their binding energies from PySCF's G₀W₀ (density-fitted, by analytic continuation), and with no level moved. Each estimates a band of the photoelectron spectrum, without spin–orbit coupling, though beyond about 20 eV a real band often breaks up into satellites. Levels that DFT puts deeper than 40 eV only keep DFT's energies, and are marked so. A level's make-up is Löwdin's, in the free atoms' orbitals.", "dipole_and_polarisability": "ωB97M-V without its VV10 term, in PySCF, with all electrons in x2c-TZVPPall and diffuse functions. The polarisability is the electronic part alone, from the dipole in small static fields."}, "checks_against_measurements": ["On 13 measured peak cross sections of main-group molecules (etchants, CO2 and halides of Si, Ga, Ge and Sn), BEB on Hartree–Fock's levels is off by a mean of 1.54 Å² (20.6%), and it misses the limits that were set beforehand (20% in values, 50% in their differences, and 85% of those with the right sign). Its mean signed error is -9.8%, and its largest is 3.71 Å². Its differences between related molecules are 38% off, and 10 of the 11 that are clearly not zero have the right sign. On those 13, BEB on G₀W₀'s levels is off by 22.7%, and misses the limits too. On 7 more (alcohols, oxides of nitrogen and C2H2), which are too few to judge, the two are off by 12.5% and 20.6%, or 16.1% and 19.5% with a rough value for SiMe4.", "The rates, and the cross sections away from the peak, aren't checked.", "On 240 measured photoelectron bands up to 20 eV, of 50 small closed-shell molecules with no metal (matched in order), G₀W₀ is off by a mean of 0.24 eV (1.6%) and at most 1.0 eV, which passes the limit of 3% that was set beforehand. On 58 measured first bands of closed shells, many with heavy atoms, G₀W₀ is off by a mean of 0.15 eV (1.3%) and at most 0.5 eV, which passes the limit of 3% that was set beforehand. Radicals' aren't checked.", "On 16 measured polarisabilities (of hydrides, halides, three metallocenes and OsO4), ωB97M-V is off by a mean of 0.31 Å³ (3.6%), which passes the limit of 6% that was set beforehand, as do its trends. It had no case like this one, so this counts as unchecked."], "vertical_ionisation_energy_eV": {"ωB97M-V": 9.87, "PBE0-D3(BJ)": 9.6, "r²SCAN-D4": 9.46, "B2GP-PLYP-D3(BJ)": 9.74, "CCSD(T)": 9.87}, "Hartree–Fock_orbitals_[binding_eV,kinetic_eV,electrons]": [[10.4, 14.3, 2, "moved to the ionisation energy"], [10.7, 14.3, 2], [11.1, 14.3, 2], [11.4, 13.3, 2], [12.3, 19.4, 2], [13.7, 23.0, 2], [14.4, 21.8, 4], [17.3, 27.9, 2], [19.1, 77.0, 4], [21.2, 65.8, 2], [25.0, 10.7, 2], [25.8, 11.0, 2], [30.9, 14.2, 2], [44.2, 102.2, 2], [716.2, 1013.4, 2]], "BEB_cross_section_Å²": {"10 eV": 0.0248, "12 eV": 0.864, "15 eV": 3.22, "20 eV": 7.07, "30 eV": 11.9, "50 eV": 15.3, "70 eV": 15.6, "100 eV": 14.7, "200 eV": 11.2, "500 eV": 6.38, "1000 eV": 3.82}, "its_peak": {"eV": 64, "Å²": 15.7}, "BEB_rate_coefficient_for_Maxwellian_electrons_m³_per_s": {"kT = 2 eV": {"value": 4.9e-16, "with_the_methods'_highest_and_lowest_ionisation_energies": [4.9e-16, 5.5e-16]}, "kT = 3 eV": {"value": 4e-15, "with_the_methods'_highest_and_lowest_ionisation_energies": [4e-15, 4.3e-15]}, "kT = 5 eV": {"value": 2.5e-14, "with_the_methods'_highest_and_lowest_ionisation_energies": [2.5e-14, 2.6e-14]}, "kT = 10 eV": {"value": 1.2e-13, "with_the_methods'_highest_and_lowest_ionisation_energies": [1.2e-13, 1.3e-13]}}, "on_G₀W₀'s_levels": {"G₀W₀_levels_[binding_eV,kinetic_eV,electrons,make-up]": [[10.1, 14.6, 2, "98% I 5p"], [10.4, 15.0, 2, "95% I 5p"], [10.7, 15.4, 2, "86% I 5p"], [11.0, 14.0, 2, "93% I 5p"], [11.8, 21.3, 2, "55% I 5p, 33% Cl 3p"], [12.9, 24.5, 2, "82% Cl 3p"], [13.4, 24.6, 2, "56% Cl 3p, 21% I 5p"], [13.6, 29.1, 2, "34% I 5p, 32% Cl 3p"], [16.0, 43.7, 2, "38% F 2p, 23% Cl 3p"], [16.6, 72.1, 2, "83% F 2p"], [16.7, 63.8, 2, "69% F 2p"], [18.9, 55.9, 2, "58% F 2p"], [21.6, 10.8, 2, "84% I 5s"], [22.4, 10.7, 2, "74% I 5s"], [26.2, 14.3, 2, "78% Cl 3s"], [37.8, 102.2, 2, "86% F 2s"], [674.5, 1012.8, 2, "100% F 1s", "DFT's"]], "BEB_cross_section_Å²": {"12 eV": 1.04, "15 eV": 3.71, "20 eV": 7.85, "30 eV": 13.2, "50 eV": 16.7, "70 eV": 17.0, "100 eV": 16.0, "200 eV": 12.2, "500 eV": 6.91, "1000 eV": 4.13}, "its_peak": {"eV": 64, "Å²": 17.1}, "BEB_rate_coefficient_for_Maxwellian_electrons_m³_per_s": {"kT = 2 eV": 5.6e-16, "kT = 3 eV": 4.6e-15, "kT = 5 eV": 2.8e-14, "kT = 10 eV": 1.4e-13}, "agreement": "Its first level, at 10.11 eV, is within 1% of ωB97M-V's vertical ionisation energy without its spin–orbit shift. Its peak is 9% above that on Hartree–Fock's levels, and its rate at kT = 3 eV is 13% above theirs."}, "in_ωB97M-V": {"dipole_moment_D": 0.91, "mean_polarisability_Å³": 15.7}, "atoms_in_ωB97X-D3(BJ)_Å": "Si 0.000 0.000 0.000; F 1.161 -0.868 -0.644; Cl 0.671 1.901 0.154; I -0.494 -0.884 2.160; I -1.900 -0.093 -1.439", "run_times": ["ωB97X-D3(BJ) relaxations of a neutral species, with its vibrations, and its single points in four functionals and with spin–orbit coupling, and its ions at that structure, its Hartree–Fock orbitals and its dipole in small fields, in PySCF (5 atoms): 621 s on 8 vCPUs (AMD EPYC).", "ωB97X-D3(BJ) single points of a neutral and its cation, with the neutral's Hartree–Fock orbitals and G0W0 levels, in PySCF (5 atoms): 117 s on 4 vCPUs (AMD EPYC)."]}